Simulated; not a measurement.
{"formula": "KNaS2", "space_group": "P-62m", "property": "relaxed structure and formation energy", "method": {"name": "r²SCAN+rVV10", "program": "dft"}, "notes": ["A learned potential took the relaxation's first steps, and DFT finished it. No distortion of lower symmetry was looked for, except any that an order of spins or orbitals brings, so the crystal may be unstable against one.", "The hull is built from a list of measured and predicted phases of these elements, in the same method. Most of those were relaxed by a learned potential and then loosely by DFT, which in a few left the potential's cell as it was.", "A label such as S1 counts that element's sites, in the structure's order.", "The formation energy is relative to bcc K, bcc Na and orthorhombic S₈.", "Our list of phases has no other structure of this formula, so none was compared.", "The gap in r²SCAN+rVV10 is typically 20 to 30% too narrow, by our tests."], "values": {"formation_energy_eV_per_atom": -1.038, "energy_above_hull_meV_per_atom": 46, "cohesive_energy_eV_per_atom": 3.09, "band_gap_eV": 1.44, "gap_is_direct": false, "least_direct_gap_eV": 1.82, "density_g_per_cm3": 2.01, "volume_Å3_per_atom": 26.09, "magnetic_order": "none", "dimensions_of_bonding": 3, "is_polar": false, "nearest_neighbours_Å": {"S–S": 2.12, "Na–S": 2.94, "K–S": 3.08}, "neighbours": {"K": "6 S (2 at 3.08 and 4 at 3.11 Å)", "Na": "6 S (4 at 2.94 and 2 at 3.05 Å)", "S1": "1 S at 2.15 Å, 3 Na at 3.05 Å and 3 K at 3.08 Å", "S2": "1 S at 2.12 Å, 3 Na at 2.94 Å and 3 K at 3.11 Å"}, "shortest_distances_of_other_pairs_Å": {"K–Na": 3.86}, "lowest_mixture_of_other_formulas": [{"formula": "K2S3", "space_group": "Cmc2_1", "share_of_atoms": 0.625, "formation_energy_eV_per_atom": -0.972, "structure_is_from": "the Materials Project"}, {"formula": "Na2S", "space_group": "Fm-3m", "share_of_atoms": 0.375, "formation_energy_eV_per_atom": -1.271, "structure_is_from": "the Materials Project"}], "energy_above_that_mixture_meV_per_atom": 46}, "structure": {"cell": {"a": 7.945, "c": 5.728}, "sites": [["K", "3f", 0.3632, 0, 0], ["Na", "3g", 0.6886, 0, 0.5], ["S", "2e", 0, 0, 0.188], ["S", "4h", "1/3", "2/3", 0.3149]], "relaxed_in": "r²SCAN+rVV10", "before_relaxation": {"source": "a calculated one from the Open Quantum Materials Database", "space_group": "P-62m", "cell": {"a": 8.04, "c": 5.717}, "sites": [["K", "3f", 0.3621, 0, 0], ["Na", "3g", 0.6878, 0, 0.5], ["S", "2e", 0, 0, 0.189], ["S", "4h", "1/3", "2/3", 0.3139]]}}, "notes_on_the_results": {"notes": ["Through its 6 S, Na shares edges with 6 Na. That count leaves out K.", "The relaxed crystal is itself among the listed phases, one from OQMD.", "No moments survive from a start with parallel spins.", "The band gap is indirect, from Γ to A. The least direct gap lies at H."], "on_the_method": {"known_error": "On compounds with a large volume per atom in our tests, it missed measured formation enthalpies by 0.06 eV per atom and volumes by 1.7% on average. Its competing phases and elements may have used any of our builds. Put on one zero, their energies agreed within 0.13 meV per atom in nine of ten, but about one magnetic run in fifty ended in another state."}}, "run_times": {"relaxation_and_ground_state": ["The learned potential PET-MAD, first guess at the structure, which DFT may not use (12 atoms): 14 s on 4 vCPUs (AMD EPYC).", "r²SCAN+rVV10 single point, 2 runs (12 atoms): 13 s (175 k-points) and 15 s (36 k-points, spin-polarised) on 4 vCPUs (Intel Xeon 6975P-C).", "r²SCAN+rVV10 relaxation (12 atoms, 36 k-points, 5 steps): 16 s on 4 vCPUs (Intel Xeon 6975P-C).", "r²SCAN+rVV10 single point with band energies (12 atoms, 36 k-points, bands at 47 k-points): 5 s on 16 vCPUs (AMD EPYC).", "r²SCAN+rVV10 single point with band energies, 2 runs (12 atoms, 36 k-points): 11 s (bands at 11 k-points) and 13 s (bands at 27 k-points) on 4 vCPUs (Intel Xeon).", "Together these used 6.8 vCPU-minutes."]}}